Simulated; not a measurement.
{"material": "rutile TiO₂ with 2 Ga for Ti and 1 O vacancy in 24 formula units, in the lowest arrangement found, stress-free", "wanted": "its permittivity, soft modes and gap, as a capacitor's dielectric", "series": ["rutile TiO₂ with 2 M for Ti and 1 O vacancy in 24 formula units, in the lowest arrangement found, stress-free: M changes", "rutile TiO₂ with n times 2 Ga for Ti and 1 O vacancy, in the lowest arrangement found, stress-free: the share changes"], "method": "Plane-wave PAW DFT in VASP 6.6.1 (a patched build, r10), at 0 K and without spin, in a neutral periodic cell, Ti₂₂Ga₂O₄₇. It has a cutoff of 600 eV, mostly the GW potentials, a correction for Pulay stress, and 4 k-points, moved a quarter of a step off Γ. The learned potential PET-MAD relaxed all 100 distinct arrangements of the added and missing atoms. It then searched for distortions from 222 shaken starts, and PBEsol relaxed its lowest 8 minima and went on from the lowest. The arrangements had two searches, of which the second and longer favoured symmetric ones, and replaced the first only if PBEsol put it 3 meV per formula unit lower. Each functional relaxed the atoms and the lattice itself, and went on downhill wherever a vibration at Γ was unstable, alone or with a strain, whose stiffness was taken from the learned potential. So only distortions with this cell's period were tried. Force constants are by central differences: along all 210 directions in PBEsol, and along the soft and polar ones (25 in r²SCAN+rVV10 and 31 in the LDA) in the others, with PBEsol's between the rest. Optical permittivities and Born charges are by perturbation theory, which VASP doesn't have for meta-GGAs. So each permittivity that is labelled r²SCAN+rVV10 has that functional's structure and forces, but PBEsol's optical part and Born charges on that structure. For fields of 1 MV/cm, the atoms are relaxed at fixed strain under the field's forces on their zero-field Born charges, with the symmetry that the field leaves. Gaps are on a finer mesh through Γ. A hybrid's is for the r²SCAN+rVV10 structure, as PBEsol's gap there plus the hybrid's change from it on a coarse mesh. The dielectric-dependent hybrid is PBE0 with its share of exact exchange set to 1 over PBEsol's mean optical permittivity there. In r²SCAN+rVV10 the force on an atom of Ga has a numerical ripple as it crosses the real-space grid. That was measured by sliding the whole crystal rigidly, at one k-point, and taken off the force constants, though some of it remains in the structure and in the values in a field. ", "definitions": "Permittivities are relative and at fixed strain, for one domain with classical ions at 0 K, and have no part from moving walls, hopping defects or carriers. a, b and c are the conventional axes of the ideal rutile structure, as this cell deforms them. Where it shears them, values along a, b and c are along the three perpendicular directions that lie nearest to them. A mean is a third of the trace. A numerical range is for every force constant being 0.1 eV/Å² stiffer or softer, and a permittivity is given as over a value where a direction that carries a dipole is too flat to resolve. The permittivity between two fields is the change in electric displacement over the change in field, each applied to the relaxed cell. An axis's soft mode is the lowest transverse vibration that gives at least a tenth of the ions' permittivity along it, or else the one that gives most. Where several give about a tenth, a slight change in the forces can change which that is. A negative frequency is an imaginary one. A polar distortion is one that allows a polarisation which the ions on their ideal sites wouldn't, and may be only a dopant's off-centring. Shifts are from the nearest ideal sites, less the anions' mean shift. Their polarisation has no part from the electrons, and includes that of the atoms that move around a dopant or vacancy, which isn't ferroelectricity. Space groups hold within 0.012 Å, and coordinations are Hoppe's effective ones. A cell's framework is the bonds of the cations on Ti's sites, up to 1.3 times each one's mean length. The cell counts as its phase while it keeps most of the ideal framework's bonds, gains few others, and keeps roughly its shape, so it may be tilted, distorted, or rebuilt around a dopant.", "known_errors": ["Against measurements, where the first method is judged by marks that were set beforehand. In these checks alone, a cell with any polar distortion counts as having a 1/ε of 0, since none of the measured crystals is ferroelectric.", "1/ε of rutile, anatase, SnO₂ and GeO₂ at room temperature, in r²SCAN+rVV10, PBEsol and the LDA: 7 values are off by a mean 27%, 31% and 21%, or with signs −23%, −31% and −19% (mark 20%). That misses.", "1/ε of rutile, titanates and BaZrO₃ under 50 K, in r²SCAN+rVV10, PBEsol and the LDA: 6 values are off by a mean 32%, 49% and 31%, or with signs −27%, −49% and −2.7% (mark 20%). That misses.", "1/ε between undoped oxides or their axes, in r²SCAN+rVV10, PBEsol and the LDA: 20 changes are off by 23%, 24% and 26% of their mean size (mark 50%); the sign is right in 20, 20 and 20 of 20 (mark 80%). That passes. Scored again afterwards, with each polar cell's own permittivity: 20 changes are off by 24%, 26% and 26% of their mean size; the sign is right in 20, 19 and 20 of 20.", "1/ε with doping or alloying, in rutile, perovskites and MgO, where Al in rutile has only a sign, in r²SCAN+rVV10, PBEsol and the LDA: 7 changes are off by 132%, 122% and 136% of their mean size (mark 50%); the sign is right in 8, 5 and 7 of 10 (mark 80%). That misses. Scored again afterwards, with each polar cell's own permittivity: 7 changes are off by 62%, 72% and 63% of their mean size; the sign is right in 8, 6 and 7 of 10.", "SrTiO₃'s permittivity between ±1 MV/cm at room temperature, from a fit that is probably extrapolated, and which of two directions in rutile a field lowers more, in r²SCAN+rVV10, PBEsol and the LDA: 1 value is off by 39%, 54% and 17%, or with signs 39%, 54% and 17% (mark 30%); the sign is right in 1, 1 and 1 of 1 (mark 100%). That misses.", "Undoped oxides' soft modes at room temperature, in r²SCAN+rVV10, PBEsol and the LDA: 11 values are off by a mean 17%, 27% and 15%, or with signs −14%, −27% and −9% (mark 15%). That misses.", "Undoped oxides' lattice constants at room temperature, in r²SCAN+rVV10, PBEsol and the LDA: 12 values are off by a mean 0.2%, 0.3% and 1.2%, or with signs −0.2%, −0.3% and −1.2% (mark 0.5%). That passes.", "Undoped oxides' optical permittivity, which for the first method is PBEsol's on its structure, in r²SCAN+rVV10, PBEsol and the LDA: 7 values are off by a mean 15%, 16% and 15%, or with signs 15%, 16% and 15% (mark 10%). That misses.", "Undoped oxides' gaps, mostly optical ones, in HSE06, the dielectric-dependent hybrid, r²SCAN+rVV10, PBEsol and the LDA: 18 values are off by a mean 8%, 6%, 29%, 42% and 40%, or with signs −2.6%, 3.0%, −29%, −42% and −40% (mark 10%); 11 changes are off by 38%, 20%, 38%, 48% and 43% of their mean size (mark 50%); the sign is right in 10, 11, 10, 9 and 10 of 11 (mark 80%). That passes.", "Undoped rutile TiO₂ is much too soft here. Its permittivity in r²SCAN+rVV10 is about 270 along a and 440 along c, against a measured 90 and 167 at room temperature, and 115 and 251 at 4 K (Samara and Peercy). So it probably turns polar too readily with strain or dopants. In PBEsol even the stress-free crystal distorts, by its vibration at (½, ½, ¼), which the real one doesn't.", "A ferroelectric cell's permittivity is that of one frozen domain. So a dopant or strain that makes it more polar can lower it here, and yet raise it at room temperature, by bringing the Curie point nearer. No such permittivity has a check against measurements.", "A finer k-mesh moved a soft mode's force constant by up to 0.1 eV/Å² in rutile, anatase and SrTiO₃, which is about 3% of a permittivity of 100, and 30% of one of 1,000. Equivalent axes can differ by as much. Four cases were repeated whole on finer meshes, which moved their gaps by under 1%.", "In the first 63 repeats in Quantum ESPRESSO, with other potentials, PBEsol's 1/ε differed by a median 3%. Soft crystals differed more: KTaO₃'s permittivity was about 330 here and 2,500 there, and BaO's 109 and 75.", "A doped cell is one arrangement, and not an average over them. So the arrangement, and the cell's shape, can decide the sign of a change, and of a trend with the share.", "The learned potential slightly favours polar forms. Of the first 135 cells that were searched again from another seed, two ended lower, by 1 and 4 meV per formula unit. "], "doubts": ["Some of these results are doubtful; see the notes after them."], "static_permittivity_along_a_b_c": {"r²SCAN+rVV10": [155, 155, 397], "LDA": [130, 130, 306]}, "mean_static_permittivity": {"r²SCAN+rVV10": 236, "LDA": 189}, "principal_static_permittivities": {"r²SCAN+rVV10": [134, 176, 397], "LDA": [113, 147, 306]}, "optical_permittivity_along_a_b_c": {"LDA": [6.91, 6.91, 8.24]}, "its_share_of_the_ions'_permittivity": {"r²SCAN+rVV10": [0.12, 0.12, 0.52], "LDA": [0.15, 0.15, 0.45]}, "gap_eV": {"r²SCAN+rVV10": 2.26, "LDA": 1.87, "HSE06": 3.46, "dielectric-dependent hybrid": 3.14}, "dielectric-dependent_hybrid's_share_of_exact_exchange": 0.137, "space_group": {"r²SCAN+rVV10": "Amm2, barely polar", "PBEsol": "Amm2, barely polar", "LDA": "Amm2, whose arrangement is itself polar"}, "a_b_c_A": {"r²SCAN+rVV10": [4.582, 4.582, 2.956], "LDA": [4.549, 4.549, 2.924]}, "angles_deg": {"r²SCAN+rVV10": [90.0, 90.0, 90.6], "LDA": [90.0, 90.0, 90.6]}, "volume_per_formula_unit_A3": {"r²SCAN+rVV10": 31.02, "LDA": 30.26}, "mean_polar_shift_of_Ti_along_a_b_c_A": {"r²SCAN+rVV10": [0.014, -0.014, 0.0], "LDA": [0.015, -0.015, 0.0]}, "polarisation_of_the_ions'_shifts_by_formal_charges_uC_per_cm2": {"r²SCAN+rVV10": 0.8, "LDA": 1.2}, "what_explains_them_in_r²SCAN+rVV10": {"by_element": {"Ti": {"mean_bond_A": 1.949, "shortest_bond_A": 1.752, "coordination": 5.9, "largest_shift_A": 0.32}, "Ga": {"mean_bond_A": 1.916, "shortest_bond_A": 1.858, "coordination": 4.9, "largest_shift_A": 0.26}, "O": {"largest_shift_A": 0.15}}, "framework's_bonds": {"ideal": 141, "lost": 0, "new": 0}, "cations_on_the_sites_beside_each_anion_vacancy": ["Ga Ga Ti"], "valence_edge": {"over_the_mean_potential_at_the_oxygen_cores_eV": 122.76, "elements'_shares": {"O": 0.98}}, "conduction_edge": {"over_the_mean_potential_at_the_oxygen_cores_eV": 125.02, "elements'_shares": {"Ti": 0.92, "O": 0.05}}}, "changes": {"from": "rutile TiO₂, stress-free", "1000 over the mean static permittivity": {"r²SCAN+rVV10": 1.1, "LDA": 1.2, "methods_agree_on_the_sign": "no", "note": "In PBEsol this change is only an estimate, since a direction in this cell is too flat to resolve. With a force constant of 0.02 eV/Å² there, 1000 over that cell's permittivity is 1.2, but it could be from 0 to 2.3."}, "the permittivity between fields of ±1 MV/cm along the most polarisable axis": {"r²SCAN+rVV10": -59.0, "LDA": -52.0, "methods_agree_on_the_sign": "yes"}, "the gap, in eV": {"r²SCAN+rVV10": 0.05, "LDA": 0.03, "HSE06": 0.06, "dielectric-dependent hybrid": 0.14, "methods_agree_on_the_sign": "too close to tell"}}, "r²SCAN+rVV10_structure": {"cell_A": [[0.0, 0.0, 8.867], [9.164, -0.05, 0.0], [-0.05, 9.164, 0.0]], "fractional_positions": {"Ti": "0.0000 0.0072 0.9952; 0.1694 0.2390 0.2610; 0.3339 0.9988 0.0001; 0.5000 0.2747 0.2253; 0.6661 0.9988 0.0001; 0.8306 0.2390 0.2610; 0.0000 0.9989 0.5011; 0.1675 0.2540 0.7454; 0.5000 0.2450 0.7466; 0.8325 0.2540 0.7454; 0.0000 0.4842 0.0158; 0.1675 0.7546 0.2460; 0.3277 0.5105 0.9895; 0.5000 0.7534 0.2550; 0.6723 0.5105 0.9895; 0.8325 0.7546 0.2460; 0.0000 0.5048 0.4928; 0.1641 0.7474 0.7526; 0.3339 0.4999 0.5012; 0.5000 0.7570 0.7430; 0.6661 0.4999 0.5012; 0.8359 0.7474 0.7526", "Ga": "0.3196 0.9826 0.5174; 0.6804 0.9826 0.5174", "O": "0.0000 0.1513 0.1546; 0.0000 0.3454 0.3487; 0.1690 0.0953 0.4047; 0.1708 0.4009 0.0991; 0.3390 0.1491 0.1580; 0.3390 0.3420 0.3509; 0.5000 0.4092 0.0908; 0.6610 0.1491 0.1580; 0.6610 0.3420 0.3509; 0.8310 0.0953 0.4047; 0.8292 0.4009 0.0991; 0.0000 0.1539 0.6503; 0.0000 0.3471 0.8475; 0.1674 0.0989 0.9018; 0.1673 0.4026 0.5960; 0.3357 0.1520 0.6459; 0.3331 0.3485 0.8451; 0.5000 0.0997 0.9025; 0.5000 0.4057 0.5988; 0.6643 0.1520 0.6459; 0.6669 0.3485 0.8451; 0.8326 0.0989 0.9018; 0.8327 0.4026 0.5960; 0.0000 0.6525 0.1529; 0.0000 0.8497 0.3461; 0.1674 0.5982 0.4011; 0.1673 0.9040 0.0974; 0.3331 0.6549 0.1515; 0.3357 0.8541 0.3480; 0.5000 0.5975 0.4003; 0.5000 0.9012 0.0943; 0.6669 0.6549 0.1515; 0.6643 0.8541 0.3480; 0.8326 0.5982 0.4011; 0.8327 0.9040 0.0974; 0.0000 0.6469 0.6556; 0.0000 0.8444 0.8531; 0.1638 0.5965 0.9035; 0.1540 0.8952 0.6048; 0.3333 0.6541 0.6509; 0.3333 0.8491 0.8459; 0.5000 0.6012 0.8988; 0.5000 0.9066 0.5934; 0.6667 0.6541 0.6509; 0.6667 0.8491 0.8459; 0.8362 0.5965 0.9035; 0.8460 0.8952 0.6048"}}, "notes_on_the_results": {"doubts": ["In PBEsol a vibration that carries a dipole is so soft that the static permittivity along c (the most polarisable axis in PBEsol) is uncertain by more than 20%.", "The functionals differ more than twofold on the static permittivity along c (the most polarisable axis in PBEsol).", "In the LDA the cell is polar, so its permittivity may be a frozen ferroelectric's, and far from that at room temperature.", "In PBEsol a vibration is so flat that the space group, and the directions of any tilts or polarisation, aren't settled."]}, "run_times": ["a search with the learned potential PET-MAD, 2 runs (71 atoms): 445 to 574 s each on 16 vCPUs (Intel Xeon).", "a search with the learned potential PET-MAD, 2 runs (71 atoms): 775 to 989 s each on 32 vCPUs (AMD EPYC).", "PBEsol relaxation in VASP, 33 runs (71 atoms): 532 to 1,803 s each on 32 vCPUs (AMD EPYC, Intel Xeon).", "PBEsol forces on displaced atoms in VASP, 26 runs (71 atoms): 1,716 to 5,942 s each on 32 vCPUs (AMD EPYC, Intel Xeon).", "r²SCAN+rVV10 relaxation in VASP, 6 runs (71 atoms): 1,971 to 3,744 s each on 32 vCPUs (AMD EPYC).", "PBEsol permittivity and Born charges by perturbation theory in VASP, 3 runs (71 atoms): 4,126 to 7,613 s each on 32 vCPUs (AMD EPYC, Intel Xeon).", "r²SCAN+rVV10 forces on displaced atoms in VASP, 29 runs (71 atoms): 1,068 to 3,941 s each on 32 vCPUs (AMD EPYC, Intel Xeon).", "forces on a crystal that slides across the grid in VASP, with no result as it passed its time limit, 2 runs: 9,004 s each on 16 vCPUs (Intel Xeon).", "r²SCAN+rVV10 forces on a crystal that slides across the grid in VASP, 2 runs (71 atoms): 3,500 to 3,926 s each on 32 vCPUs (Intel Xeon).", "r²SCAN+rVV10 forces on a crystal that slides across the grid in VASP, 6 runs (71 atoms): 1,503 to 4,555 s each on 16 vCPUs (AMD EPYC, Intel Xeon).", "LDA relaxation in VASP, 5 runs (71 atoms): 501 to 1,280 s each on 32 vCPUs (AMD EPYC, Intel Xeon).", "LDA forces on displaced atoms in VASP, 18 runs (71 atoms): 579 to 3,173 s each on 32 vCPUs (AMD EPYC, Intel Xeon).", "r²SCAN+rVV10 relaxation under constant forces in VASP, 3 runs (71 atoms): 3,157 to 3,758 s each on 32 vCPUs (AMD EPYC).", "r²SCAN+rVV10 levels on a fine mesh in VASP (71 atoms): 4,556 s on 32 vCPUs (AMD EPYC).", "PBEsol relaxation under constant forces in VASP, 3 runs (71 atoms): 1,008 to 1,453 s each on 32 vCPUs (AMD EPYC).", "PBEsol levels on a fine mesh in VASP, 3 runs (71 atoms): 1,583 to 2,754 s each on 32 vCPUs (AMD EPYC).", "LDA permittivity and Born charges by perturbation theory in VASP (71 atoms): 7,047 s on 32 vCPUs (AMD EPYC).", "LDA relaxation under constant forces in VASP, 2 runs (71 atoms): 1,271 to 1,424 s each on 32 vCPUs (AMD EPYC).", "LDA levels on a fine mesh in VASP (71 atoms): 2,979 s on 32 vCPUs (Intel Xeon).", "HSE06 single point in VASP, 2 runs (71 atoms): 5,876 to 5,995 s each on 32 vCPUs (AMD EPYC).", "dielectric-dependent hybrid single point in VASP (71 atoms): 3,112 s on 32 vCPUs (AMD EPYC)."]}